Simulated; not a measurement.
{"formula": "Sc5CoIr4", "space_group": "P4/mmm", "property": "orbital make-up of the electronic states", "method": {"name": "r²SCAN, with Löwdin's projections of the states", "program": "our DFT code", "known_error": "In our tests on 61 crystals, our DFT code and VASP agreed within 0.05 eV on a centre and 1 point on a share nine times in ten, but another choice of orbitals often changes a share by 10 to 60% of itself, and typically moves a centre by 0.1 eV, or by 0.3 for an early metal's d and 0.7 for a metal's p."}, "notes": ["Our DFT code projects the states on free atoms' orbitals, made orthogonal by Löwdin's method, and our own script averages over energy, so counts and shares are approximate.", "A shell's centre is the mean energy of the middle 80% of its filled states, over all its element's atoms, and its marks are the means around their 10% and 90% points. Its count includes its share of the bonds, so a formally empty shell has one too.", "Energies are from the Fermi level, and states are counted down to −12 eV, or −17 for Sc 3d. A shell may have gaps between its marks, so its centre is a mean and needn't be a level. Weight in a distant band can pull a mark far out, and the centre too.", "Densities of states are of both spins, and are converged to about 5%, except beside narrow peaks and in dips. Those at the Fermi level are averaged over about 0.1 eV, so beside a steep edge they take in its tail.", "The rest of the states lies in shells that aren't named, such as most elements' outer s, or in no orbital, as between the atoms. Most metals' empty p shells aren't projected on, so their neighbours' counts and shares take in part of that weight.", "The d shell of Sc is wide enough to take in part of the neighbours' states, so its weight in the filled states and at the Fermi level can be too high.", "These states are calculated without spin–orbit coupling, which would split Ir 5d.", "The remaining notes are on the crystal's structure and ground state.", "r²SCAN puts the magnetic metals Cr, Fe and Co too low in energy beside many of their compounds, so one that has been made can seem unstable, most of all where that element is among its competing phases.", "r²SCAN can give a metal moments that are too large, or that the real one lacks, and can choose the wrong order."], "structure": {"cell": {"a": 3.183, "c": 16.175}, "sites": [["Sc", "1a", 0, 0, 0], ["Sc", "2g", 0, 0, 0.2019], ["Sc", "2g", 0, 0, 0.4034], ["Co", "1d", 0.5, 0.5, 0.5], ["Ir", "2h", 0.5, 0.5, 0.1008], ["Ir", "2h", 0.5, 0.5, 0.3027]], "relaxed_in": "r²SCAN", "starting_structure": "a calculated one from the Alexandria database"}, "values": {"filled_shells": {"Sc 3d": {"electrons_per_atom": 1.9, "centre_eV": -2.66, "lower_mark_eV": -4.6, "upper_mark_eV": -0.8}, "Co 3d": {"electrons_per_atom": 7.9, "centre_eV": -1.89, "lower_mark_eV": -3.1, "upper_mark_eV": -1.0}, "Ir 5d": {"electrons_per_atom": 8.1, "centre_eV": -2.99, "lower_mark_eV": -4.4, "upper_mark_eV": -1.7}}, "states_at_the_fermi_level_per_eV_per_atom": 0.22, "mean_states_per_eV_per_atom_in_ranges_from_the_fermi_level": {"−1.5 to 0 eV": 0.59, "−0.3 to 0 eV": 0.23, "0 to 0.3 eV": 0.24, "0 to 1.5 eV": 0.53}, "shares_at_the_fermi_level_percent": {"Sc 3d": 30, "Ir 5d": 26, "Co 3d": 8, "the rest": 35}, "states_at_the_fermi_level_per_eV_per_atom_of_its_element": {"Sc 3d": 0.13, "Co 3d": 0.18, "Ir 5d": 0.15}}, "ground_state": {"method": "r²SCAN", "program": "our DFT code", "energy_above_hull_meV_per_atom": 15, "magnetic_order": "ferromagnetic"}, "notes_on_the_results": {"notes": ["Within 1.5 eV of the Fermi level the density of states, per eV and atom and averaged over about 0.1 eV, is highest (1.07) at −1.30 eV. Within 1.5 eV of the Fermi level it is lowest (0.22) at the Fermi level."]}, "run_times": {"this_property": ["Our DFT code, r²SCAN single point with density of states (10 atoms, 363 k-points, 1,764-point k-mesh for the density of states, spin-polarised): 25 s on 16 vCPUs (AMD EPYC)."]}}